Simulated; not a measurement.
{"formula": "ScFeRuP2", "space_group": "I-4m2", "property": "Mössbauer parameters", "of": {"nucleus": "99Ru"}, "method": {"name": "r²SCAN", "program": "dft", "known_error": "In our tests its isomer shifts missed 11 measured ones by 0.06 mm/s on average, of a range of 1.9."}, "notes": ["The parameters are for atoms at rest. Velocities are for the γ ray of 89.4 keV. The coupling is eQVzz, for the excited level's tabulated quadrupole moment Q of +231 mb (Stone, IAEA, INDC(NDS)-0833, 2021).", "The isomer shift is against Ru metal, from the density at the nucleus by a straight line that is fitted to the measured shifts of 11 sites. Four of those are complex ions, which we calculated in salts of our own choice. We haven't compared this nucleus's calculated couplings with measured ones.", "The remaining notes are on the crystal's structure and ground state.", "r²SCAN puts the magnetic metals Cr, Fe and Co too low in energy beside many of their compounds, so one that has been made can seem unstable, most of all where that element is among its competing phases."], "values": {"sites": {"Ru": {"isomer_shift_mm_per_s": -0.27, "quadrupole_coupling_mm_per_s": 0.13, "Vzz_1e21_V_per_m2": 1.68, "asymmetry": 0, "Vzz_axis": "along c"}}}, "structure": {"cell": {"a": 3.864, "c": 9.193}, "sites": [["Sc", "2a", 0, 0, 0], ["Fe", "2c", 0, 0.5, 0.25], ["Ru", "2d", 0, 0.5, 0.75], ["P", "4e", 0, 0, 0.3764]], "relaxed_in": "r²SCAN", "starting_structure": "a calculated one from the Alexandria database"}, "ground_state": {"method": "r²SCAN", "program": "dft", "energy_above_hull_meV_per_atom": 55, "magnetic_order": "none"}, "notes_on_the_results": {"notes": ["By Löwdin's projections, Ru's d orbitals hold 7.61 electrons, and dxy + dx²−y² − (dxz + dyz)/2 − dz² is −0.12, with z along the axis of Vzz. These counts move charge from anions to cations, so they compare only between sites with like neighbours, and to about 0.03 electron. A positive imbalance makes Vzz more positive, but uneven p orbitals, which aren't counted, often outweigh it."]}, "run_times": {"this_property": ["r²SCAN single point with electric field gradients, 2 runs (5 atoms): 15 s (3,087 k-points) and 24 s (5,400 k-points) on 4 vCPUs (AMD EPYC).", "r²SCAN single point (5 atoms, 1,600 k-points): 12 s on 4 vCPUs (AMD EPYC).", "Together these used 3.4 vCPU-minutes."]}}